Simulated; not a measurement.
{"formula": "TiNb2O7", "space_group": "Cm", "property": "electronic permittivity and Born charges", "method": {"name": "HSE06 perturbation theory, with the ions held, on the structure from r²SCAN", "program": "dft", "known_error": "In our tests of HSE06 on 19 crystals without moments, the electronic permittivity was typically 2% from the measured one, and at worst 35% too low."}, "notes": ["The indices and the reflectance, at normal incidence, hold well below the gap and above the vibrations, and the polarisability is by Clausius and Mossotti's relation. A single permittivity is a mean over directions, and the single index and the reflectance follow from the mean electronic permittivity. The principal indices are listed lowest first, and the birefringence is their spread.", "Tensors have x along a and y in the plane of a and b, and a Born tensor is that of the atom at its site's listed position, with a row for each direction of the field. An element's sites are numbered in the structure's order.", "The remaining notes are on the crystal's structure and ground state.", "The gap in r²SCAN is typically 20 to 30% too narrow, by our tests."], "caution": "Some of these results are doubtful; see the notes after them.", "structure": {"cell": {"a": 20.558, "b": 3.809, "c": 11.908, "beta": 120.61}, "sites": [["Ti", "2a", 0, 0, 0], ["Ti", "2a", 0.2161, 0, 0.728], ["Ti", "2a", 0.5937, 0, 0.725], ["Nb", "2a", 0.1106, 0, 0.3647], ["Nb", "2a", 0.1772, 0, 0.9891], ["Nb", "2a", 0.2931, 0, 0.3643], ["Nb", "2a", 0.3684, 0, 0.9897], ["Nb", "2a", 0.4126, 0, 0.7351], ["Nb", "2a", 0.4772, 0, 0.3646], ["O", "2a", 0.0013, 0, 0.3614], ["O", "2a", 0.0431, 0, 0.1683], ["O", "2a", 0.0839, 0, 0.9817], ["O", "2a", 0.1198, 0, 0.7646], ["O", "2a", 0.1669, 0, 0.5494], ["O", "2a", 0.193, 0, 0.3443], ["O", "2a", 0.2432, 0, 0.163], ["O", "2a", 0.2675, 0, 0.9433], ["O", "2a", 0.3165, 0, 0.7797], ["O", "2a", 0.3437, 0, 0.5578], ["O", "2a", 0.3922, 0, 0.3744], ["O", "2a", 0.4184, 0, 0.17], ["O", "2a", 0.4667, 0, 0.9569], ["O", "2a", 0.5035, 0, 0.7405], ["O", "2a", 0.5424, 0, 0.5525], ["O", "2a", 0.5832, 0, 0.3574], ["O", "2a", 0.6654, 0, 0.9398], ["O", "2a", 0.6946, 0, 0.7358], ["O", "2a", 0.7924, 0, 0.356], ["O", "2a", 0.8907, 0, 0.9834], ["O", "2a", 0.9214, 0, 0.7829]], "relaxed_in": "r²SCAN", "starting_structure": "a calculated one from the Materials Project"}, "values": {"electronic_permittivity": 4.84, "refractive_index": 2.2, "principal_refractive_indices": [2.159, 2.197, 2.245], "birefringence": 0.086, "reflectance_below_the_gap": 0.141, "electronic_polarisability_Å3_per_formula_unit": 17.9, "electronic_permittivity_tensor": [[4.71, 0, 0.13], [0, 4.82, 0], [0.13, 0, 4.98]], "born_charges_e": [{"site": "Ti1", "mean": 5.5, "tensor": [[5.94, 0, -0.35], [0, 4.55, 0], [-0.39, 0, 6.0]]}, {"site": "Ti2", "mean": 5.7, "tensor": [[4.83, 0, 0.61], [0, 5.78, 0], [1.24, 0, 6.49]]}, {"site": "Ti3", "mean": 6.06, "tensor": [[6.33, 0, 0.11], [0, 5.38, 0], [0.05, 0, 6.46]]}, {"site": "Nb1", "mean": 7.65, "tensor": [[7.18, 0, -0.73], [0, 7.06, 0], [0.28, 0, 8.71]]}, {"site": "Nb2", "mean": 7.07, "tensor": [[7.4, 0, 0.18], [0, 7.31, 0], [0.09, 0, 6.49]]}, {"site": "Nb3", "mean": 9.34, "tensor": [[8.99, 0, 1.46], [0, 10.78, 0], [-0.6, 0, 8.26]]}, {"site": "Nb4", "mean": 6.99, "tensor": [[5.99, 0, 1.02], [0, 7.29, 0], [0.92, 0, 7.69]]}, {"site": "Nb5", "mean": 7.0, "tensor": [[6.97, 0, 0.23], [0, 7.42, 0], [0.21, 0, 6.6]]}, {"site": "Nb6", "mean": 7.79, "tensor": [[7.19, 0, 0], [0, 7.15, 0], [0.49, 0, 9.02]]}, {"site": "O1", "mean": -3.13, "tensor": [[-2.45, 0, 0.02], [0, -5.52, 0], [-0.06, 0, -1.41]]}, {"site": "O2", "mean": -2.87, "tensor": [[-1.16, 0, 0.21], [0, -1.03, 0], [-0.01, 0, -6.43]]}, {"site": "O3", "mean": -2.81, "tensor": [[-6.36, 0, 0.05], [0, -1.11, 0], [0.48, 0, -0.96]]}, {"site": "O4", "mean": -2.98, "tensor": [[-2.18, 0, 0.13], [0, -4.41, 0], [0.08, 0, -2.35]]}, {"site": "O5", "mean": -3.01, "tensor": [[-0.97, 0, 0.53], [0, -1.15, 0], [-0.04, 0, -6.92]]}, {"site": "O6", "mean": -3.1, "tensor": [[-6.99, 0, 0.02], [0, -1.05, 0], [0.13, 0, -1.26]]}, {"site": "O7", "mean": -2.74, "tensor": [[-1.18, 0, -0.86], [0, -1.03, 0], [-0.3, 0, -6.01]]}, {"site": "O8", "mean": -2.79, "tensor": [[-4.91, 0, -0.57], [0, -1.07, 0], [-0.84, 0, -2.38]]}, {"site": "O9", "mean": -2.89, "tensor": [[-4.44, 0, -0.57], [0, -1.12, 0], [-1.14, 0, -3.11]]}, {"site": "O10", "mean": -2.87, "tensor": [[-1.15, 0, -1.05], [0, -1.05, 0], [-0.42, 0, -6.42]]}, {"site": "O11", "mean": -3.06, "tensor": [[-6.87, 0, -0.02], [0, -1.04, 0], [0.07, 0, -1.28]]}, {"site": "O12", "mean": -3.11, "tensor": [[-0.97, 0, -0.01], [0, -1.24, 0], [-0.05, 0, -7.12]]}, {"site": "O13", "mean": -2.84, "tensor": [[-2.44, 0, 0.11], [0, -3.79, 0], [0.08, 0, -2.28]]}, {"site": "O14", "mean": -2.73, "tensor": [[-6.06, 0, -0.01], [0, -1.13, 0], [0.24, 0, -1.02]]}, {"site": "O15", "mean": -3.04, "tensor": [[-1.18, 0, -0.45], [0, -1.05, 0], [-0.34, 0, -6.89]]}, {"site": "O16", "mean": -3.1, "tensor": [[-2.5, 0, 0.02], [0, -5.45, 0], [-0.09, 0, -1.36]]}, {"site": "O17", "mean": -3.13, "tensor": [[-1.32, 0, 0.14], [0, -5.73, 0], [0.05, 0, -2.35]]}, {"site": "O18", "mean": -2.97, "tensor": [[-2.77, 0, -0.07], [0, -4.81, 0], [-0.18, 0, -1.32]]}, {"site": "O19", "mean": -3.73, "tensor": [[-1.38, 0, -0.2], [0, -8.47, 0], [0.09, 0, -1.34]]}, {"site": "O20", "mean": -3.06, "tensor": [[-2.32, 0, -0.08], [0, -5.65, 0], [-0.08, 0, -1.22]]}, {"site": "O21", "mean": -3.12, "tensor": [[-1.24, 0, 0.14], [0, -5.83, 0], [0.04, 0, -2.29]]}]}, "measured": ["Measured on TiNb2O7 (alloy, C2/m): refractive index 2.37 (at 589 nm, spectroscopic ellipsometry)."], "ground_state": {"method": "r²SCAN", "program": "dft", "energy_above_hull_meV_per_atom": 9, "magnetic_order": "none"}, "notes_on_the_results": {"notes": ["The structure's stability wasn't tested in HSE06. In r²SCAN a vibration at Γ is imaginary, at 133i cm⁻¹."]}, "run_times": {"this_property": ["HSE06 single point (30 atoms, 15 k-points): 38 s on 16 vCPUs (Intel Xeon).", "HSE06 DFPT permittivity and Born charges with their ground state (30 atoms, 15 k-points, further k-points of its own for the field's response): 2.5 min on 32 vCPUs (Intel Xeon).", "Together these used 90 vCPU-minutes."]}}